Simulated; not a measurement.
{"formula": "Ge4Se3S", "space_group": "P-1", "property": "Seebeck coefficient against doping and temperature", "of": {"carriers": "electrons"}, "method": {"name": "Boltzmann equation at a constant relaxation time, on HSE06's bands with spin–orbit coupling, as our own script fitted them to its levels and r²SCAN's", "program": "The DFT code and BoltzTraP2 26.3.1", "known_error": "In our only tests with gaps over 1 eV in r²SCAN, on three oxides and TiCoSb, whose gaps reach 2.2 eV, it fell short of all 14 measured coefficients, typically by a third. Our checks add no k-points between the lines that a note describes, so a value can occasionally be off by several times what they show, above all where many bands cross near an edge, as in a supercell."}, "notes": ["Each mass is that of one parabolic band with as many electrons and the same conductivity or Seebeck coefficient.", "The values without an axis are for grains of all orientations side by side. In so low a symmetry the axes are the conductivity's principal ones, which are found anew at each doping and temperature.", "While one sign of carrier conducts, the coefficient depends on how the relaxation time changes with energy, and not on its length. The second set of values has scattering in proportion to the density of states, which in doped crystals missed measurements by more, nearly always falling short, and sometimes had the wrong sign.", "The highest power factor is sought among the dopings of 10¹⁷ to 10²¹ per cm³ that give the coefficient the carriers' own sign, and leave the Fermi level within 0.5 eV of the gap.", "Doping only moves the Fermi level in the static crystal's bands, which is crude at 10²¹ per cm³. Phonon drag and polarons are left out, and whether the crystal can be so doped or so heated isn't calculated.", "The remaining notes are on the crystal's structure and ground state.", "The gap in r²SCAN+rVV10 is typically 20 to 30% too narrow, by our tests."], "values": {"net_doping_per_cm3": [1e+18, 1e+19, 1e+20, 1e+21], "seebeck_coefficient_microvolt_per_K": {"300 K": [-535, -342, -175, -46], "600 K": [-644, -446, -254, -87], "900 K": [-694, -496, -300, -120]}, "seebeck_coefficient_with_scattering_by_density_of_states_microvolt_per_K": {"300 K": [-413, -223, -95, -27], "600 K": [-557, -361, -186, -54], "900 K": [-627, -430, -240, -78]}, "seebeck_coefficient_by_axis_microvolt_per_K": {"best conducting": {"300 K": [-510, -318, -162, -46], "600 K": [-633, -436, -247, -87], "900 K": [-688, -490, -295, -117]}, "second": {"300 K": [-595, -396, -196, -44], "600 K": [-660, -461, -263, -86], "900 K": [-700, -502, -305, -120]}, "third": {"300 K": [-572, -376, -190, -47], "600 K": [-657, -459, -264, -91], "900 K": [-704, -506, -309, -128]}}, "conductivity_over_relaxation_time_1e18_per_ohm_m_s": {"300 K": [0.092, 0.9, 8.4, 70], "600 K": [0.08, 0.79, 7.7, 67], "900 K": [0.072, 0.72, 7.1, 63]}, "conductivity_over_relaxation_time_by_axis_1e18_per_ohm_m_s": {"best conducting": {"300 K": [0.18, 1.8, 15, 110], "600 K": [0.14, 1.4, 13, 110], "900 K": [0.12, 1.2, 12, 100]}, "second": {"300 K": [0.054, 0.56, 6.5, 59], "600 K": [0.062, 0.62, 6.3, 56], "900 K": [0.059, 0.59, 5.9, 53]}, "third": {"300 K": [0.037, 0.38, 4.0, 37], "600 K": [0.039, 0.39, 3.9, 36], "900 K": [0.037, 0.37, 3.7, 34]}}, "undoped_seebeck_coefficient_microvolt_per_K": {"600 K": -635, "900 K": -422}, "undoped_seebeck_coefficient_with_scattering_by_density_of_states_microvolt_per_K": {"600 K": -574, "900 K": -399}, "undoped_seebeck_coefficient_by_axis_microvolt_per_K": {"best conducting": {"600 K": -731, "900 K": -521}, "second": {"600 K": -627, "900 K": -432}, "third": {"600 K": -362, "900 K": -157}}, "undoped_conductivity_over_relaxation_time_1e18_per_ohm_m_s": {"600 K": 1.1e-05, "900 K": 0.0023}, "undoped_conductivity_over_relaxation_time_by_axis_1e18_per_ohm_m_s": {"best conducting": {"600 K": 1.9e-05, "900 K": 0.0036}, "second": {"600 K": 8.8e-06, "900 K": 0.0019}, "third": {"600 K": 6.3e-06, "900 K": 0.0014}}, "undoped_carriers_of_each_sign_per_cm3": {"600 K": 100000000000000.0, "900 K": 2.3e+16}, "fermi_level_above_the_conduction_band_bottom_eV": {"300 K": [-0.08, -0.02, 0.06, 0.22], "600 K": [-0.24, -0.12, 0.01, 0.21], "900 K": [-0.42, -0.24, -0.06, 0.19]}, "conductivity_mass_in_electron_masses": {"300 K": [0.31, 0.31, 0.33, 0.4], "600 K": [0.35, 0.36, 0.36, 0.42], "900 K": [0.39, 0.39, 0.4, 0.45]}, "seebeck_mass_in_electron_masses": {"300 K": [1.4, 1.4, 1.7, 1.5], "600 K": [1.6, 1.6, 1.6, 1.5], "900 K": [1.6, 1.6, 1.6, 1.5]}, "highest_power_factor_over_relaxation_time_1e10_W_per_m_K2_s": {"300 K": 28, "600 K": 64, "900 K": 97}, "doping_at_that_power_factor_per_cm3": {"300 K": 2e+20, "600 K": 4e+20, "900 K": 5e+20}, "seebeck_coefficient_at_that_power_factor_microvolt_per_K": {"300 K": -135, "600 K": -154, "900 K": -164}, "gap_of_these_bands_eV": 1.43}, "structure": {"cell": {"a": 5.877, "b": 5.877, "c": 11.481, "alpha": 101.78, "beta": 102.24, "gamma": 100.62}, "sites": [["Ge", "2i", 0.1279, 0.2457, 0.1247], ["Ge", "2i", 0.2415, 0.6162, 0.6207], ["Ge", "2i", 0.244, 0.8698, 0.3799], ["Ge", "2i", 0.3624, 0.255, 0.8678], ["Se", "2i", 0.2074, 0.6968, 0.1511], ["Se", "2i", 0.2975, 0.8065, 0.8499], ["Se", "2i", 0.3034, 0.2988, 0.3547], ["S", "2i", 0.1889, 0.2113, 0.6501]], "relaxed_in": "r²SCAN+rVV10", "starting_structure": "an ordered model of a disordered alloy, made by putting other elements into a structure from the Materials Project or the Crystallography Open Database and relaxing it with the learned potential PET-OMat"}, "ground_state": {"method": "r²SCAN+rVV10", "program": "dft", "energy_above_hull_meV_per_atom": 31, "magnetic_order": "none"}, "notes_on_the_results": {"notes": ["The bands are r²SCAN's, corrected by a fit to HSE06's own levels at 40 k-points. Near the edges the fit misses a point that is left out of it by about 6 meV, on average.", "The bands have a gap of 1.43 eV, against a gap of 1.12 eV in r²SCAN with spin–orbit coupling.", "Within 0.3 eV of their bottom, the conduction bands have minima at Γ (one valley), at a point near k = (0.35, 0.33, −0.19) (2 valleys, 0.04 eV higher), at a point near k = (0.39, −0.29, 0.44) (2 valleys, 0.05 eV higher) and at a point near k = (−0.39, 0.39, 0.5) (2 valleys, 0.09 eV higher). Here k is in the reciprocal axes of the conventional cell. Valleys with a barrier of under 15 meV between them count as one. Where two bands cross, the interpolation can make the crossing look like a valley.", "The sums count the calculated bands' states within 1.2 eV of the band edges, with BoltzTraP2's limit on the Fermi function's argument (fd._FD_XMAX) set to 60. For the second set, our script finds the mean squared velocity at each energy in bins of 0.005 meV, on up to eight randomly shifted k-meshes.", "BoltzTraP2 interpolated the bands from 3,979 k-points that symmetry leaves distinct, and misses further points near the edges by about 1 meV. The crystal's lattice planes lie up to 10.9 Å apart, so each k-point near a band edge was put on a line of 16 across the zone, at right angles to those planes. As a check, the sums were repeated with lines of half as many, and with a Fourier series that is smoother from one line to the next, each time with other random shifts. That changes the given tables of Seebeck coefficients and conductivities by 2% or less, with a coefficient's size taken as at least 86 μV/K and at most 500.", "The undoped values hang on the gap, and the coefficient above all on the assumption that electrons and holes have the same relaxation time. At 600 and 900 K they hold only for a perfect crystal, since a real one's defects can outnumber so few carriers. At 300 K so few carriers cross the gap that they aren't given."]}, "run_times": {"this_property": ["r²SCAN single point (16 atoms, 32 k-points): 13 s on 4 vCPUs (AMD EPYC).", "r²SCAN single point (16 atoms, 140 k-points): 18 s on 16 vCPUs (AMD EPYC).", "r²SCAN single point with band energies, 2 runs (16 atoms, 32 k-points): 13 s (bands at 82 k-points) and 20 s (bands at 133 k-points) on 16 vCPUs (AMD EPYC).", "r²SCAN single point with band energies (16 atoms, 32 k-points, bands at 15 k-points): 17 s on 4 vCPUs (AMD EPYC).", "r²SCAN+SOC single point with band energies, 64 runs (16 atoms, 32 k-points): from 27 s (bands at 10 k-points) to 5.4 min (bands at 67 k-points) on 16 vCPUs, summing to 2.0 h.", "Gaussian-process model of a hybrid's correction to the bands, 3 runs: 2 s each on 4 vCPUs (AMD EPYC), summing to 6 s.", "HSE06+SOC single point with band energies, 5 runs (16 atoms, 18 k-points, bands at 6 k-points, light settings): 2.1 to 2.6 min each on 32 vCPUs (AMD EPYC), summing to 12 min.", "BoltzTraP2, band interpolation and Boltzmann transport, 3 runs (16 atoms, 15 bands): from 46 s (1,991 irreducible k-points) to 2.5 min (3,979 irreducible k-points) on 4 vCPUs (AMD EPYC), summing to 5.3 min.", "BoltzTraP2, band interpolation and search for valleys (16 atoms, 15 bands, 611 irreducible k-points): 8 s on 4 vCPUs (AMD EPYC).", "Together these used 40 vCPU-hours."]}}